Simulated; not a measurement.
{"formula": "RbCrP2Se4S3", "space_group": "C2", "property": "effective masses", "method": {"name": "r²SCAN+rVV10 without spin–orbit coupling or phonons, as the bare bands' conductivity masses, averaged over each edge's carriers at 300 K", "program": "The DFT code and BoltzTraP2 26.3.1"}, "notes": ["A carrier's mass is the harmonic mean over directions.", "The distance to the next band is the least at one k-point, among the states within 0.1 eV of the edge.", "The moments are held in their order, which a real crystal may have lost at 300 K. Another order, even of nearly the same energy, can halve or double a heavy mass.", "The remaining notes are on the crystal's structure and ground state.", "Without a U, the gap in r²SCAN+rVV10 of a compound with moments on an open d shell can be several times too narrow.", "r²SCAN+rVV10 can choose the wrong magnetic order, or give one to a crystal that really has none."], "caution": "Some of these results are doubtful; see the notes after them.", "structure": {"cell": {"a": 8.859, "b": 9.838, "c": 6.584, "beta": 99.54}, "sites": [["Rb", "2a", 0, 0, 0], ["Cr", "2b", 0, 0.5749, 0.5], ["P", "4c", 0.1978, 0.2365, 0.5765], ["Se", "4c", 0.1548, 0.6034, 0.2117], ["Se", "4c", 0.1852, 0.7508, 0.6896], ["S", "2b", 0, 0.1088, 0.5], ["S", "4c", 0.148, 0.4073, 0.7211]], "relaxed_in": "r²SCAN+rVV10", "starting_structure": "a calculated one from the Open Quantum Materials Database"}, "values": {"electron_mass_mₑ": 3.3, "electron_masses_by_direction_mₑ": {"along b": 1.6, "at 12° from the normal to the ab plane": 5.7, "at 12° from a": 9.3}, "electron_density_of_states_mass_mₑ": 5.9, "effective_density_of_conduction_states_at_300_K_per_cm3": 3.6e+20, "distance_to_the_next_conduction_band_of_its_spin_eV": 0.04, "hole_mass_mₑ": 3.8, "hole_masses_by_direction_mₑ": {"at 16° from the normal to the bc plane": 1.8, "at 16° from c": 6.4, "along b": 14}, "hole_density_of_states_mass_mₑ": 3.9, "effective_density_of_valence_states_at_300_K_per_cm3": 1.9e+20, "distance_to_the_next_valence_band_of_its_spin_eV": 0.12}, "ground_state": {"method": "r²SCAN+rVV10", "program": "dft", "energy_above_hull_meV_per_atom": 3, "magnetic_order": "antiferromagnetic"}, "notes_on_the_results": {"notes": ["The magnetic cell is twice as large as the crystal's primitive cell. That folds the bands, so the next band can be the same one, brought from another wavevector."], "on_the_method": {"known_error": "We have no test on magnets or on bands as narrow as its electrons' and holes', whose masses depend strongly on the functional, and whose real carriers often hop as small polarons."}}, "run_times": {"this_property": ["r²SCAN+rVV10 single point with band energies, 5 runs (22 atoms, 75 k-points, spin-polarised): from 32 s (bands at 32 k-points) to 9.4 min (bands at 320 k-points) on 16 vCPUs, summing to 20 min.", "BoltzTraP2, band interpolation and Boltzmann transport (22 atoms, 18 bands, 506 irreducible k-points): 7 s on 4 vCPUs (AMD EPYC).", "Together these used 5.3 vCPU-hours."]}}